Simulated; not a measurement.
{"material": "amorphous SiO₂/largely crystalline HfO₂ with an oxide layer of 75% Gd and 25% Mg", "family": "dipole layers between amorphous silica and largely crystalline hafnia", "design": {"dopant": "Gd", "codopant": "Mg", "share": 25}, "added_cations_1e14_per_cm2": {"Gd": 5.44, "Mg": 1.81}, "method": "Learned potentials made this structure. NEP89 quenched the two films, and PET-MAD relaxed them, and then, with every mass set to 25 u, melted the middle of the stack at 5000 K, held it at 3200 K for 4.5 ps, cooled it to 1400 K in 9 ps and then to 100 K, and relaxed it. r²SCAN in VASP at 420 eV (PAW, Γ point, dipole correction) then relaxed it for up to 12 steps, towards 0.12 eV/Å. Atoms tagged 0 stayed where the potentials put them, and those tagged 2 moved as one body. A threshold shift is the vacuum step of a blank, which is the same stack with a layer of HfO₂, less this stack's. The learned potential is poor for open 4f shells, so it melted Y in place of Gd, and only the DFT relaxation tells the two apart. There Gd is trivalent, with its 4f electrons held in the core, so their levels are left out of the gap. Our DFT code has no PAW file of Eu, Gd or Yb with 4f in the core, so VASP calculated these cells. The undoped ones are our DFT code's.", "check_against_measurements": "This method missed its check: for six elements, differences between mean shifts were 0.32 V off, where 0.25 was allowed and predicting no change gives 0.44. That supports a large change's direction, and not its size. The other quantities are unchecked. Measured with Gd alone, in other stacks: about −0.35 V from a cap of unknown dose, though +0.11 V without the gate's silicon overlayer (Caraveo-Frescas et al., Applied Physics Letters, 2012).", "limits": "There is no silicon channel, gate metal or fixed charge, and the layer was put at the interface by hand. The potentials have no explicit long-range electrostatics. PET-MAD's energies favour large dipoles more than r²SCAN's do, so it probably exaggerates differences between layers. The slab's free faces can set its gap. The melt's height is fixed by an assumed volume for each oxide, which the added thickness mostly repeats.", "note": "This is one small glass. Its step scatters from glass to glass by 0.6 to 1.2 V, depending on the layer, so only the mean of many is a prediction. A state's shares are of its weight inside VASP's PAW spheres, and another division would give other shares.", "zero_of_the_shifts": "The blank only adds HfO₂ to HfO₂, which should shift nothing, yet its vacuum step lies 0.26 ± 0.05 V from that of the stack with no layer, for an unknown cause. So the zero of these shifts is unsure by about that much, and those from the blank were mostly more negative than the measured ones.", "threshold_shift_of_all_cells_V": {"mean": -0.456, "standard_error": 0.075, "cells": 126, "mean_from_the_stack_with_no_layer": -0.186}, "r2SCAN": {"vacuum_step_hafnia_less_silica_eV": 0.062, "slab_gap_eV": 3.681, "highest_filled_state_shares": {"O": 0.95, "Si": 0.0, "Hf": 0.05, "Gd": 0.0, "Mg": 0.0}, "lowest_empty_state_shares": {"O": 0.55, "Si": 0.3, "Hf": 0.02, "Gd": 0.13, "Mg": 0.01}, "threshold_shift_V": -0.609, "largest_force_left_eV_per_angstrom": 0.199, "dopants": {"Gd": {"effective_coordination_number": 5.53, "oxygen_bond_angstrom": 2.317, "share_of_its_oxygens_on_Si": 0.48, "share_of_its_oxygens_on_Hf": 0.56}, "Mg": {"effective_coordination_number": 3.95, "oxygen_bond_angstrom": 2.014, "share_of_its_oxygens_on_Si": 0.5, "share_of_its_oxygens_on_Hf": 0.5}}, "Si_O_Si_bridges": 41, "oxygens_on_one_Si": 13, "O_O_bonds": 0}, "structure_from_the_learned_potentials": {"cell_angstrom": [10.5, 10.5, 29.0], "elements": "O O Si Si O O O O O Si O O O Si Si Si O O Si O Si O O Si O Si O Si O O O O O O O Si Si O Si O Si Si Si O O O Si Si O Si O O O O Si O O Si O O O O O O Si O O O O O Si O Hf O O O O Hf Hf Hf O O O O O Hf O Hf O Hf O O O O Hf Hf O O Hf O O O Hf Hf Hf O O O O Hf O O Hf O O Hf Hf O O O O O O O O Hf O Hf O O O O Hf O O O Hf Hf O Hf O O Hf O Gd O Gd Gd O O O O O O Gd Gd Mg Gd O Mg O O O", "tags": "0101110001010011111010110011101101100000001000010100000110111011010100112212122211112121211122221212111212221122211211221221111211121221222112121111111111111111111", "positions_angstrom": [[4.548, 9.423, 6.314], [9.955, 3.552, 9.342], [1.286, 8.733, 8.924], [0.593, 2.46, 9.796], [3.907, 3.264, 13.303], [1.122, 9.66, 10.272], [8.358, 1.677, 8.485], [8.595, 7.397, 7.778], [8.01, 4.345, 7.59], [3.929, 5.538, 9.978], [7.079, 8.586, 5.825], [10.469, 1.566, 11.031], [4.397, 6.359, 8.701], [4.321, 5.8, 7.205], [3.473, 7.031, 12.29], [5.093, 9.555, 13.45], [3.276, 5.901, 13.413], [3.98, 8.516, 12.736], [9.048, 5.871, 11.779], [0.946, 1.65, 8.467], [8.18, 7.423, 9.319], [2.76, 8.645, 8.236], [6.436, 1.031, 9.912], [4.708, 2.011, 12.647], [8.089, 6.135, 5.599], [7.242, 4.876, 6.245], [0.13, 2.442, 15.53], [3.63, 2.636, 9.877], [4.312, 0.522, 13.291], [6.336, 0.711, 5.343], [4.493, 6.396, 11.212], [2.305, 5.492, 9.89], [6.229, 2.314, 7.382], [4.777, 9.174, 14.979], [6.302, 2.264, 12.941], [0.662, 1.818, 6.856], [0.393, 9.435, 6.249], [3.767, 2.085, 8.316], [6.037, 2.273, 5.784], [2.039, 2.406, 6.28], [8.977, 3.139, 8.054], [6.831, 1.205, 8.383], [0.242, 10.431, 11.459], [0.237, 0.528, 5.95], [6.647, 10.227, 7.762], [4.456, 2.57, 5.644], [3.451, 2.866, 6.899], [7.246, 1.946, 14.275], [1.895, 8.942, 5.807], [1.201, 6.501, 10.454], [9.952, 2.892, 6.771], [6.951, 3.549, 5.273], [3.434, 4.455, 7.181], [9.718, 8.455, 5.656], [8.378, 7.651, 6.191], [2.061, 2.931, 10.284], [0.118, 5.79, 11.37], [3.227, 8.516, 6.662], [8.108, 3.267, 14.875], [2.059, 7.419, 11.523], [1.045, 0.116, 12.842], [3.613, 6.975, 6.334], [4.205, 1.79, 11.117], [4.457, 4.035, 9.953], [6.135, 9.835, 6.264], [7.418, 8.604, 9.902], [0.512, 7.299, 9.1], [8.397, 6.145, 10.251], [0.296, 9.447, 7.862], [5.799, 5.492, 6.639], [4.128, 4.679, 14.179], [9.281, 9.777, 11.707], [1.348, 0.118, 22.197], [5.183, 8.872, 21.718], [1.107, 3.521, 20.113], [10.48, 0.122, 23.67], [1.77, 6.586, 17.641], [9.185, 1.868, 23.298], [1.347, 7.118, 22.196], [9.185, 8.866, 23.3], [7.71, 7.649, 15.526], [6.344, 1.133, 15.273], [1.201, 0.067, 20.056], [3.686, 1.671, 18.01], [5.228, 7.121, 23.676], [7.351, 7.23, 17.432], [8.04, 0.118, 23.726], [1.625, 5.434, 19.288], [2.46, 1.868, 21.914], [9.408, 3.941, 16.805], [6.221, 1.564, 17.926], [3.933, 10.475, 19.877], [10.481, 7.121, 23.671], [8.04, 3.618, 23.725], [3.932, 8.866, 23.301], [6.597, 7.118, 22.202], [2.386, 0.334, 16.035], [10.433, 5.374, 21.713], [10.357, 8.808, 19.518], [7.708, 1.868, 21.914], [3.794, 9.036, 17.795], [0.565, 4.339, 17.816], [5.085, 5.546, 19.489], [1.348, 3.618, 22.197], [5.005, 8.688, 19.553], [8.039, 7.117, 23.727], [5.228, 0.12, 23.675], [7.709, 5.369, 21.913], [9.224, 7.741, 18.194], [5.129, 1.756, 19.593], [7.711, 8.867, 21.914], [5.229, 3.62, 23.676], [3.932, 5.367, 23.302], [0.055, 9.217, 15.102], [2.191, 7.666, 15.405], [3.933, 1.867, 23.303], [7.733, 0.373, 18.315], [10.062, 5.684, 15.616], [10.433, 8.872, 21.714], [5.182, 5.373, 21.719], [6.517, 9.2, 17.918], [10.48, 3.619, 23.669], [2.787, 3.619, 23.725], [0.989, 7.206, 20.097], [8.986, 2.492, 18.316], [10.432, 1.899, 19.595], [8.809, 0.13, 16.662], [6.597, 0.117, 22.203], [6.475, 0.226, 20.093], [5.884, 3.643, 19.965], [3.359, 4.561, 18.764], [2.788, 0.118, 23.725], [0.48, 7.362, 16.342], [10.433, 1.873, 21.712], [2.461, 8.868, 21.91], [9.24, 0.077, 19.616], [9.184, 5.368, 23.299], [6.596, 3.618, 22.202], [5.181, 1.873, 21.718], [2.489, 10.499, 18.432], [0.82, 9.314, 17.753], [2.787, 7.118, 23.724], [0.192, 0.454, 16.303], [2.46, 5.368, 21.912], [9.91, 2.671, 13.408], [8.796, 4.476, 12.566], [2.422, 3.243, 17.043], [7.728, 5.582, 14.538], [5.665, 5.133, 14.254], [1.026, 1.495, 17.934], [8.538, 1.065, 13.708], [8.613, 7.01, 12.852], [7.905, 5.252, 17.038], [6.452, 7.129, 19.975], [4.967, 0.187, 16.538], [8.576, 9.11, 13.855], [7.322, 10.19, 10.987], [2.302, 9.51, 14.308], [5.392, 6.533, 17.646], [3.553, 7.206, 16.891], [3.803, 7.072, 19.826], [3.406, 4.418, 15.596], [6.559, 9.53, 12.818]]}, "structure_after_r2SCAN": {"cell_angstrom": [10.5, 10.5, 29.0], "elements": "O O Si Si O O O O O Si O O O Si Si Si O O Si O Si O O Si O Si O Si O O O O O O O Si Si O Si O Si Si Si O O O Si Si O Si O O O O Si O O Si O O O O O O Si O O O O O Si O Hf O O O O Hf Hf Hf O O O O O Hf O Hf O Hf O O O O Hf Hf O O Hf O O O Hf Hf Hf O O O O Hf O O Hf O O Hf Hf O O O O O O O O Hf O Hf O O O O Hf O O O Hf Hf O Hf O O Hf O Gd O Gd Gd O O O O O O Gd Gd Mg Gd O Mg O O O", "tags": "0101110001010011111010110011101101100000001000010100000110111011010100112212122211112121211122221212111212221122211211221221111211121221222112121111111111111111111", "positions_angstrom": [[4.548, 9.423, 6.314], [9.958, 3.581, 9.313], [1.286, 8.733, 8.924], [0.56, 2.465, 9.777], [3.671, 3.115, 13.125], [1.093, 9.666, 10.271], [8.358, 1.677, 8.485], [8.595, 7.397, 7.778], [8.01, 4.345, 7.59], [3.886, 5.49, 9.947], [7.079, 8.586, 5.825], [10.334, 1.539, 10.908], [4.397, 6.359, 8.701], [4.321, 5.8, 7.205], [3.312, 6.914, 12.227], [4.879, 9.421, 13.33], [3.021, 5.735, 13.266], [3.773, 8.425, 12.587], [8.927, 5.748, 11.654], [0.946, 1.65, 8.467], [7.987, 7.344, 9.261], [2.76, 8.645, 8.236], [6.402, 1.037, 9.896], [4.516, 1.857, 12.566], [8.089, 6.135, 5.599], [7.242, 4.876, 6.245], [-0.106, 2.282, 15.344], [3.577, 2.588, 9.872], [4.083, 0.406, 13.271], [6.336, 0.711, 5.343], [4.412, 6.329, 11.204], [2.262, 5.451, 9.821], [6.229, 2.314, 7.382], [4.578, 8.942, 14.824], [6.091, 2.123, 12.857], [0.662, 1.818, 6.856], [0.393, 9.435, 6.249], [3.767, 2.085, 8.316], [6.037, 2.273, 5.784], [2.039, 2.406, 6.28], [8.977, 3.139, 8.054], [6.831, 1.205, 8.383], [0.039, 10.398, 11.337], [0.237, 0.528, 5.95], [6.647, 10.227, 7.762], [4.456, 2.57, 5.644], [3.451, 2.866, 6.899], [7.06, 1.737, 14.138], [1.895, 8.942, 5.807], [1.111, 6.414, 10.389], [9.952, 2.892, 6.771], [6.951, 3.549, 5.273], [3.434, 4.455, 7.181], [9.718, 8.455, 5.656], [8.378, 7.651, 6.191], [2.016, 2.914, 10.302], [-0.0, 5.673, 11.246], [3.227, 8.516, 6.662], [7.842, 3.079, 14.756], [1.908, 7.338, 11.478], [0.686, 0.191, 12.797], [3.613, 6.975, 6.334], [4.097, 1.602, 11.021], [4.413, 3.981, 9.972], [6.135, 9.835, 6.264], [7.059, 8.429, 9.794], [0.512, 7.299, 9.1], [8.28, 6.05, 10.133], [0.296, 9.447, 7.862], [5.799, 5.492, 6.639], [3.859, 4.511, 14.033], [9.098, 9.688, 11.433], [0.809, -0.06, 21.852], [4.644, 8.694, 21.373], [0.615, 3.31, 19.789], [9.94, -0.057, 23.325], [1.352, 6.365, 17.372], [8.646, 1.689, 22.953], [0.808, 6.94, 21.851], [8.646, 8.688, 22.955], [7.365, 7.504, 15.304], [6.21, 0.802, 15.08], [0.698, -0.112, 19.749], [3.201, 1.519, 17.779], [4.689, 6.943, 23.331], [6.902, 7.071, 17.196], [7.501, -0.061, 23.381], [1.13, 5.244, 19.034], [1.921, 1.69, 21.569], [8.949, 3.756, 16.574], [5.766, 1.413, 17.62], [3.454, 10.312, 19.614], [9.941, 6.942, 23.326], [7.5, 3.44, 23.38], [3.393, 8.688, 22.956], [6.057, 6.94, 21.857], [2.029, 0.154, 15.766], [9.894, 5.195, 21.368], [9.877, 8.638, 19.216], [7.169, 1.69, 21.569], [3.388, 8.903, 17.511], [0.071, 4.193, 17.582], [4.594, 5.378, 19.177], [0.808, 3.44, 21.852], [4.572, 8.558, 19.245], [7.5, 6.939, 23.382], [4.689, -0.058, 23.33], [7.17, 5.191, 21.568], [8.705, 7.598, 17.988], [4.661, 1.598, 19.28], [7.171, 8.689, 21.569], [4.689, 3.442, 23.331], [3.393, 5.189, 22.957], [-0.228, 8.994, 14.838], [1.878, 7.448, 15.15], [3.394, 1.688, 22.958], [7.275, 0.188, 17.942], [9.717, 5.504, 15.342], [9.894, 8.694, 21.369], [4.643, 5.194, 21.374], [6.09, 9.032, 17.59], [9.94, 3.441, 23.324], [2.248, 3.44, 23.38], [0.492, 7.032, 19.766], [8.521, 2.296, 17.992], [9.944, 1.686, 19.287], [8.476, -0.099, 16.351], [6.058, -0.061, 21.858], [5.982, 0.036, 19.74], [5.417, 3.472, 19.652], [2.876, 4.401, 18.527], [2.249, -0.061, 23.38], [0.157, 7.16, 16.047], [9.894, 1.694, 21.367], [1.922, 8.69, 21.565], [8.746, -0.095, 19.262], [8.645, 5.19, 22.954], [6.057, 3.44, 21.857], [4.642, 1.695, 21.373], [2.054, 10.314, 18.19], [0.409, 9.092, 17.458], [2.248, 6.939, 23.379], [-0.149, 0.249, 16.029], [1.921, 5.19, 21.567], [9.783, 2.527, 13.23], [8.626, 4.343, 12.392], [1.908, 3.078, 16.777], [7.471, 5.444, 14.317], [5.383, 4.971, 14.102], [0.571, 1.264, 17.662], [8.361, 0.922, 13.519], [8.451, 6.905, 12.685], [7.53, 5.124, 16.78], [5.98, 6.971, 19.646], [4.476, 0.138, 16.212], [8.253, 8.974, 13.785], [7.146, 10.049, 10.863], [1.981, 9.309, 14.038], [4.967, 6.318, 17.342], [3.15, 7.035, 16.717], [3.363, 6.948, 19.463], [3.084, 4.194, 15.397], [6.304, 9.437, 12.619]]}, "run_times": ["melt and quench of 2 cells with the learned potential PET-MAD, 64 runs (163 atoms): 2,871 to 4,697 s each on 4 vCPUs (AMD EPYC).", "r²SCAN relaxation in VASP, 126 runs (163 atoms): 988 to 4,144 s each on 16 vCPUs (AMD EPYC, Intel Xeon).", "HSE06 single point in VASP, 4 runs (163 atoms): 1,244 to 1,640 s each on 16 vCPUs (AMD EPYC, Intel Xeon)."]}